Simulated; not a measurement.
{"formula": "AgInSe2", "space_group": "I-42d", "property": "the band gap in LAK, TASK, mTASK or HLE17, semilocal stand-ins for a hybrid", "method": {"name": "a meta-GGA made for gaps, starting from the crystal as relaxed in r²SCAN+rVV10", "program": "VASP 6.6.1", "settings": {"functional": "HLE17"}, "run_in": "HLE17", "in_general": "Each meta-GGA is self-consistent on the ground state's structure and magnetic order, without spin–orbit coupling. In our tests against measured gaps, mean errors for s–p semiconductors and wide-gap insulators were: TASK +0.1 and −0.5 eV, mTASK +0.4 and +0.5, LAK −0.2 and −2.4, HLE17 −0.3 and −1.7, and r²SCAN −0.6 and −2.5. All were low for oxides with empty d shells, and TASK averaged −0.7 in oxides and fluorides. VASP gives the levels, and our own scripts find the band edges. Any check in GPAW calls Libxc through a wrapper of our own for LAK and HLE17, and makes some of its PAW files afresh.", "caveats": ["HLE17's authors scaled its exchange and correlation empirically, partly to match semiconductors' measured band gaps, and this crystal may have been among those used."]}, "values": {"band_gap_in_HLE17_in_eV": 0.76, "excess_of_the_least_direct_gap_over_the_band_gap_in_HLE17_in_eV": 0}, "structure": {"cell": {"a": 6.124, "c": 11.774}, "sites": [["Ag", "4a", 0, 0, 0], ["In", "4b", 0, 0, 0.5], ["Se", "8d", 0.2556, 0.25, 0.125]], "relaxed_in": "r²SCAN+rVV10", "starting_structure": "a measured one from the Crystallography Open Database"}, "notes_on_the_results": {"notes": ["Band gap in HLE17, by VASP, on the structure that r²SCAN+rVV10 gave: 0.76 eV, direct, at Γ.", "Band gap in r²SCAN+rVV10 itself, by our DFT code in the ground state: 0.36 eV, direct, at Γ."]}, "run_times": {"this_calculation": ["VASP, HLE17 ground state and band-edge search (8 atoms, 5×5×5 k-mesh): 3.0 min on 16 vCPUs (AMD EPYC)."]}}